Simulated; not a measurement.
{"formula": "Ta2C", "space_group": "P-3m1", "property": "dilute substitutional solute", "of": {"solute": "Cr"}, "method": {"name": "r²SCAN supercell, relaxed in a fixed cell and corrected for its strain", "program": "dft", "known_error": "In pure non-magnetic metals, plain r²SCAN missed 22 measured heats of solution by 0.13 eV on average and up to 0.5, 32 changes of volume by 0.6 Å³ and up to 3.8, with transition metals' the worst, and 18 bindings with a vacancy by 0.07 eV and up to 0.2, and all three heats at saturation were 0.3 to 0.7 eV too high; no compound was checked."}, "notes": ["One atom of Cr took the place of one of Ta or C in a supercell of 54 atoms that repeats every 9.3 Å, and the atoms were relaxed in the fixed cell. Each of two unlike sites was calculated.", "No site between the atoms was calculated. Each relaxation kept its starting symmetry, so a lower form with less would have been missed. Zero-point motion and the entropy of vibrations are left out.", "The values leave out spin–orbit coupling."], "caution": "Some of these results are doubtful; see the notes after them.", "structure": {"cell": {"a": 3.11, "c": 4.943}, "sites": [["Ta", "2d", "1/3", "2/3", 0.2534], ["C", "1a", 0, 0, 0]], "relaxed_in": "r²SCAN", "starting_structure": "a measured one from the Crystallography Open Database"}, "values": {"replaces": "Ta", "heat_of_solution_from_its_element_eV": 1.0, "chemical_potential_of_the_replaced_atom_for_that_heat_from_its_element_eV": -0.64, "heat_of_solution_at_saturation_eV": 1.0, "change_of_volume_Å3_per_solute_atom": -3.6, "solute_moment_μB": 1.9}, "ground_state": {"method": "r²SCAN", "program": "dft", "energy_above_hull_meV_per_atom": 0, "magnetic_order": "none"}, "notes_on_the_results": {"notes": ["Its heat of solution on Ta is 1.00 eV, counted from antiferromagnetic bcc Cr (space group Im-3m). That is for the growth of the host that favours the solute most, with a chemical potential, counted from the element at 0 K, of −0.64 eV for Ta, in equilibrium with solid Ta₄C₃ from our own calculations. It would be 6.77 eV on C, in the growth that favours each. So those differences aren't site preferences. In a growth in which the host is poorest in Ta, the Cr prefers the site of Ta to that of C by 7.04 eV. In a growth in which the host is poorest in C, the Cr prefers the site of Ta to that of C by 5.13 eV. None of the compounds of Cr that were calculated would form first in that growth, so the heat at saturation is the same. The higher that is, the less dissolves. r²SCAN puts the magnetic metal Cr too low in energy beside many of its compounds, so a heat that is counted from it may be some tenths of an eV too high, above all where the solute loses its moment.", "Relaxing moves the nearest atoms: 3 C by 0.02 Å inwards on average. By the cell's stress and the host's bulk modulus, each atom of Cr would shrink the crystal by 3.6 Å³, or 26% of a mean atom's volume. For the fixed cell's strain, 0.01 eV has been taken off its energy there. The Cr has a moment of 1.93 μB. A real solute's may fluctuate or be screened, which this calculation can't show, and its size and heat depend on it. The cell has a net moment of 1.64 μB, along the solute's.", "The remaining notes are on the crystal's structure and ground state.", "Learned potentials relaxed some other structures of this formula and put them higher, and DFT didn't calculate them, so one may still be lower."]}, "run_times": {"this_property": ["Choice of a supercell: 4 s on 16 vCPUs (Intel Xeon).", "r²SCAN single point, 3 runs (3 atoms, 4,374 k-points): 35 to 93 s each on 4 vCPUs, summing to 2.8 min.", "r²SCAN single point, 4 runs (54 atoms): from 34 s (3×3×3 k-mesh, spin-polarised) to 3.7 min (243 k-points, spin-polarised) on 16 vCPUs (AMD EPYC), summing to 6.6 min.", "r²SCAN relaxation in a fixed cell, 7 runs (54 atoms, 3×3×3 k-mesh): from 19 s (4 steps) to 1.9 min (spin-polarised, 8 steps) on 16 vCPUs (AMD EPYC), summing to 6.2 min.", "Together these used 3.6 vCPU-hours.", "Its runs, timed or not, include those on the perfect crystal, but not any shared ones behind its elements' energies and its competing phases."]}}